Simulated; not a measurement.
{"formula": "Hf", "space_group": "P6_3/mmc", "property": "relaxed structure and ground state", "method": {"name": "OFR2", "program": "VASP 6.6.1", "in_general": "The crystal is relaxed with density functional theory in VASP, a plane-wave PAW code, using OFR2, a meta-GGA functional that takes the density's Laplacian in place of the orbitals' kinetic energy, with spin. DFT starts from a learned potential's guess (PET-MAD or PET-OMat) where that lies near the starting structure, and from the starting structure too where the guess goes far. A few collinear magnetic orders are tried wherever a moment survives, and the relaxation keeps the starting symmetry unless such an order lowers it. All this is at 0 K, for perfectly ordered crystals, without zero-point energy, spin–orbit coupling, a Hubbard U or long-range dispersion forces. VASP gives the energies, forces and stresses, and our own optimiser moves the atoms and the cell, with the stress corrected for the finite cutoff. In our tests 14 of 17 magnets with up to four atoms gave a result, for 4 to 38 core-hours each, and most larger ones hadn't after three hours on 16 CPUs. Its stress missed its energy's slope by enough to move the volumes of elemental H, Mn and Fe by 4 to 5%, and its forces on Zr were noisy by up to 0.08 eV/Å. Two elements that it doesn't take here converged in it to energies that seem too low by over 0.1 eV per atom, and a compound could do the same."}, "values": {"volume_Å3_per_atom": 21.83, "density_g_per_cm3": 13.58, "formation_energy_eV_per_atom": 0.0, "band_gap_eV": 0.0, "magnetic_order": "none"}, "structure": {"cell": {"a": 3.172, "c": 5.012}, "sites": [["Hf", "2c", "1/3", "2/3", 0.25]], "relaxed_in": "OFR2", "starting_structure": "a measured one from the Crystallography Open Database", "before_relaxation": {"space_group": "P6_3/mmc", "cell": {"a": 3.196, "c": 5.051}, "sites": [["Hf", "2c", "1/3", "2/3", 0.25]]}}, "measured": ["Measured at an unlisted temperature: a = 3.196 Å and c = 5.051 Å (Russell, Journal of Applied Physics 24, 232, 1953; COD 1539076). The relaxed volume is 2.3% smaller."], "notes_on_the_results": {"notes": ["Relaxed Hf: space group P6_3/mmc, 2 atoms in the primitive cell, 21.83 Å³ per atom, 13.58 g/cm³", "Neighbours: Hf has 12 Hf (6 at 3.10 and 6 at 3.17 Å) [anticuboctahedron].", "Formation energy: 0.000 eV per atom, from hcp Hf (space group P6_3/mmc).", "Magnetism: no moments. No lower state came from starting with parallel spins.", "Band gap (OFR2): none, so it is a metal. The density of states at the Fermi level, averaged over about 0.1 eV, is 0.67 per eV per atom."]}, "run_times": {"this_calculation": ["VASP, OFR2 single point, 3 runs (2 atoms, light settings): from 28 s (1,152 k-points) to 91 s (1,152 k-points, spin-polarised) on 4 vCPUs (AMD EPYC), summing to 3.4 min.", "The learned potential PET-OMat, finite-difference Hessian to precondition DFT's relaxation, 2 runs (2 atoms): 8 to 9 s each on 4 vCPUs (AMD EPYC).", "VASP, OFR2 relaxation (2 atoms, 1,352 k-points, 3 steps): 89 s on 4 vCPUs (AMD EPYC).", "VASP, OFR2 relaxation (2 atoms, 3,179 k-points, 3 steps): 99 s on 16 vCPUs (AMD EPYC).", "VASP, OFR2 single point with band energies (2 atoms, 1,152 k-points, bands at 222 k-points): 59 s on 4 vCPUs (AMD EPYC).", "Together these used 51 vCPU-minutes."]}}